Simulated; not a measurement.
{"formula": "FeRhF6", "space_group": "R-3", "property": "phonon spectrum", "method": {"name": "harmonic phonons by finite displacements in r²SCAN+U", "program": "The DFT code for the forces and phonopy 4.13 for the interpolation, with our own scripts for the force constants and sums", "known_error": "In our tests of r²SCAN on magnetic insulators, mostly with a U, the highest optical frequency at Γ, without any longitudinal shift, was typically 1% from the measured one and at worst 35% (17 crystals), and the entropy, which lacks the spins' part, up to 22% too low (4)."}, "notes": ["The force constants are from frozen waves at 4 distinct wavevectors, on a superlattice that is at least 9 Å across.", "The LO–TO splitting is from Born charges and ε∞ found by perturbation theory with PBEsol+U, on the crystal as relaxed in PBEsol+U, with a U of 3.5 eV on Fe, so the longitudinal modes and the highest frequency are less sure than the rest.", "On a superlattice under 10 Å across the displacements may be off by 5% or more, since it has few of the long waves on which they rest.", "The sums over the modes are given whether or not the crystal survives to each temperature, and leave out anharmonicity, thermal expansion and the spins' part.", "An instability between the calculated wavevectors could be missed, as could a weak one to a uniform strain.", "The Debye temperature is that of a Debye spectrum with the same mean frequency, and can lie far from the usual one, which rests on the sound waves.", "The dispersion's lines are in the reciprocal axes of the conventional cell, and run from Γ up to the wave that doubles the primitive cell. A point with * is interpolated, which is least sure for the lowest branches, and can make a real mode imaginary. At ζ = 0 the longitudinal modes have their shift for that direction. On a superlattice under 10 Å across, a low mode with * can be off by half or more, as one was in our test of HfVGe.", "Wavevectors q are in the reciprocal axes of the conventional cell.", "The remaining notes are on the crystal's structure and ground state.", "In our tests on five chlorides and bromides, the gap in r²SCAN with a U was up to 1.5 eV too narrow. We have tested no fluoride, whose gap may be several eV too narrow.", "r²SCAN+U can choose the wrong magnetic order, or give one to a crystal that really has none."], "values": {"has_imaginary_modes": false, "highest_frequency_cm-1": 624, "optical_frequencies_at_gamma_cm-1": [154, 154, 202, 202, 231, 236, 236, 251, 255, 266, 296, 296, 387, 387, 389, 512, 521, 521, 534, 534, 604], "frequencies_at_zone_boundary_cm-1": {"q = (0, 1/2, 1)": [82, 84, 127, 143, 147, 184, 192, 202, 206, 233, 255, 259, 270, 276, 305, 390, 398, 423, 515, 524, 528, 534, 572, 603], "q = (1/2, 0, 1/2)": [116, 120, 127, 129, 144, 165, 168, 204, 206, 237, 247, 276, 319, 324, 335, 336, 368, 374, 505, 510, 554, 560, 615, 616], "q = (0, 0, 3/2)": [117, 117, 126, 126, 163, 167, 189, 189, 224, 235, 235, 248, 333, 333, 338, 338, 356, 359, 506, 506, 561, 561, 619, 624]}, "dispersion_cm-1": {"(ζ, 0, 0)": {"ζ = 0": [0, 0, 0, 154, 154, 202, 206, 231, 236, 250, 251, 255, 266, 296, 296, 387, 389, 405, 512, 521, 534, 534, 599, 604], "ζ = 3/8*": [86, 88, 120, 145, 147, 169, 193, 200, 213, 233, 254, 269, 289, 313, 336, 346, 380, 392, 506, 514, 544, 552, 609, 614], "ζ = 3/4*": [87, 115, 128, 138, 149, 170, 188, 207, 218, 225, 241, 261, 292, 323, 341, 345, 358, 405, 506, 521, 530, 562, 606, 616], "ζ = 9/8*": [85, 97, 125, 138, 147, 182, 200, 202, 221, 232, 236, 254, 306, 309, 336, 347, 376, 385, 507, 511, 552, 553, 610, 619], "ζ = 3/2": [82, 84, 127, 143, 147, 184, 192, 202, 206, 233, 255, 259, 270, 276, 305, 390, 398, 423, 515, 524, 528, 534, 572, 603]}, "(ζ, ζ, 0)": {"ζ = 0": [0, 0, 0, 154, 154, 202, 206, 231, 236, 250, 251, 255, 266, 296, 296, 387, 389, 405, 512, 521, 534, 534, 599, 604], "ζ = 1/6*": [59, 84, 92, 146, 152, 186, 198, 208, 213, 233, 257, 263, 281, 312, 332, 358, 371, 403, 505, 519, 535, 551, 609, 612], "ζ = 1/4*": [83, 119, 122, 141, 150, 157, 182, 200, 212, 239, 261, 265, 278, 324, 333, 345, 365, 407, 504, 519, 534, 554, 608, 614], "ζ = 1/3*": [101, 117, 122, 141, 149, 158, 179, 194, 209, 245, 256, 264, 277, 312, 313, 355, 388, 412, 507, 520, 532, 551, 595, 612], "ζ = 1/2": [82, 84, 127, 143, 147, 184, 192, 202, 206, 233, 255, 259, 270, 276, 305, 390, 398, 423, 515, 524, 528, 534, 572, 603]}, "(0, 0, ζ)": {"ζ = 0": [0, 0, 0, 154, 154, 202, 202, 236, 236, 243, 255, 259, 266, 296, 296, 387, 387, 400, 521, 521, 534, 534, 598, 604], "ζ = 3/8*": [37, 37, 50, 151, 151, 203, 203, 233, 234, 234, 246, 256, 285, 300, 300, 381, 381, 397, 514, 514, 542, 542, 600, 608], "ζ = 3/4*": [71, 71, 95, 146, 146, 200, 200, 214, 231, 231, 234, 253, 309, 309, 310, 369, 369, 389, 509, 509, 553, 553, 608, 615], "ζ = 9/8*": [100, 100, 133, 137, 137, 191, 193, 193, 226, 233, 233, 250, 321, 321, 335, 352, 352, 376, 507, 507, 559, 559, 615, 621], "ζ = 3/2": [117, 117, 126, 126, 163, 167, 189, 189, 224, 235, 235, 248, 333, 333, 338, 338, 356, 359, 506, 506, 561, 561, 619, 624]}}, "density_of_states": {"bin_width_cm-1": 40, "percent_of_modes": [0, 2, 7, 12, 9, 11, 10, 8, 6, 7, 3, 0, 7, 9, 2, 7]}, "mean_frequency_cm-1": 313, "mean_frequency_by_element_cm-1": {"Fe": 272, "Rh": 260, "F": 328}, "debye_temperature_of_the_mean_frequency_K": 600, "widest_gap_cm-1": 81, "branch_groups": [{"branches": 18, "range_cm-1": [0, 423], "kinetic_energy_percent": {"F": 71, "Fe": 16, "Rh": 13}}, {"branches": 4, "range_cm-1": [504, 562], "kinetic_energy_percent": {"F": 85, "Rh": 13}}, {"branches": 2, "range_cm-1": [572, 624], "kinetic_energy_percent": {"F": 91}}], "zero_point_energy_meV_per_atom": 58.1, "vibrational_free_energy_meV_per_atom": {"50 K": 58, "100 K": 56, "200 K": 47, "298 K": 29, "600 K": -64, "1000 K": -244}, "vibrational_entropy_J_per_K_mol_atoms": {"50 K": 1.1, "100 K": 5.0, "200 K": 13.8, "298 K": 21.2, "600 K": 36.7, "1000 K": 49.0}, "isochoric_heat_capacity_J_per_K_mol_atoms": {"50 K": 2.9, "100 K": 8.8, "200 K": 16.6, "298 K": 20.2, "600 K": 23.6, "1000 K": 24.4}, "isochoric_specific_heat_at_298_K_J_per_g_K": 0.593, "mean_on_site_force_constant_N_per_m": {"Fe": 301, "Rh": 576, "F": 151}, "rms_displacement_along_one_axis_at_298_K_Å": {"Fe": 0.071, "Rh": 0.065, "F": 0.099}, "rms_displacement_along_one_axis_at_0_K_Å": {"Fe": 0.039, "Rh": 0.032, "F": 0.06}, "rms_displacement_by_axis_at_298_K_Å": {"Fe": {"c": 0.069, "perpendicular to c": 0.072}, "Rh": {"c": 0.063, "perpendicular to c": 0.065}, "F": {"c": 0.103, "perpendicular to c": 0.096}}}, "structure": {"cell": {"a": 4.967, "c": 13.601}, "sites": [["Fe", "3a", 0, 0, 0], ["Rh", "3b", 0, 0, 0.5], ["F", "18f", 0.0028, 0.3598, 0.7489]], "relaxed_in": "r²SCAN+U (U = 2.5 eV on Fe)", "starting_structure": "a calculated one from the Alexandria database"}, "ground_state": {"method": "r²SCAN+U", "program": "dft", "energy_above_hull_meV_per_atom": 22, "magnetic_order": "ferromagnetic"}, "notes_on_the_results": {"notes": ["The optical frequencies at Γ are without the shift of the longitudinal modes, which takes none above the highest.", "The zone's boundary is listed only where a wave doubles the cell. The softest mode there has 45% of its kinetic energy on Rh, 35% on F and 21% on Fe.", "The forces are those of its calculated ferromagnetic order at 0 K."]}, "run_times": {"this_property": ["r²SCAN+U single point, 43 runs (spin-polarised): from 13 s (8 atoms, 288 k-points) to 47 s (16 atoms, 144 k-points) on 16 vCPUs, summing to 17 min.", "PBEsol+U single point, 3 runs (8 atoms, spin-polarised): from 6 s (98 k-points) to 12 s (432 k-points) on 4 vCPUs (AMD EPYC), summing to 30 s.", "PBEsol+U relaxation (8 atoms, 6×6×6 k-mesh, spin-polarised, 6 steps): 14 s on 4 vCPUs (AMD EPYC).", "PBEsol+U single point with band energies (8 atoms, 432 k-points, bands at 248 k-points, spin-polarised): 9 s on 16 vCPUs (AMD EPYC).", "PBEsol+U single point with band energies, 2 runs (8 atoms, 432 k-points, spin-polarised): 11 s (bands at 15 k-points) and 17 s (bands at 74 k-points) on 4 vCPUs (AMD EPYC).", "PBEsol+U DFPT permittivity and Born charges with their ground state (8 atoms, 6×6×6 k-mesh, further k-points of its own for the field's response, spin-polarised): 19 s on 16 vCPUs (AMD EPYC).", "phonopy, phonon spectrum and thermal properties from given force constants (8 atoms): 4 s on 4 vCPUs (AMD EPYC).", "phonopy, phonon density of states from given force constants (8 atoms): 3 s on 4 vCPUs (AMD EPYC).", "phonopy, phonon dispersion from given force constants (8 atoms): 2 s on 4 vCPUs (AMD EPYC).", "Together these used 4.7 vCPU-hours."]}}